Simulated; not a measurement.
{"formula": "Cu15Si4", "space_group": "I-43d", "property": "electric field gradients and quadrupole couplings", "method": {"name": "r²SCAN", "program": "dft", "known_error": "In our tests on 74 crystals, 83 quadrupole couplings of various elements lay typically 10% from the measured ones, and within 25% four times in five, though small ones can be far off."}, "notes": ["The gradients are for atoms at rest. Vzz is the tensor's principal value of largest size. A coupling is the size of eQVzz/h, for the isotope's tabulated quadrupole moment Q (Stone, IAEA, INDC(NDS)-0833, 2021). A site's number counts its element's sites in the structure's order."], "caution": "Some of these results are doubtful; see the notes after them.", "values": {"sites": {"Cu1": {"Vzz_1e21_V_per_m2": -1.57, "asymmetry": 0.0, "Vzz_axis": "along ⟨100⟩", "isotope": "63Cu", "quadrupole_coupling_size_MHz": 8.36, "highest_NQR_line_MHz": 4.18}, "Cu2": {"Vzz_1e21_V_per_m2": -1.77, "asymmetry": 0.68, "Vzz_axis": "towards a neighbouring Cu", "isotope": "63Cu", "quadrupole_coupling_size_MHz": 9.44, "highest_NQR_line_MHz": 5.06}, "Si": {"Vzz_1e21_V_per_m2": 0.12, "asymmetry": 0.0}}}, "structure": {"cell": {"a": 9.613}, "sites": [["Cu", "12a", 0.375, 0, 0.25], ["Cu", "48e", 0.0388, 0.3874, 0.1626], ["Si", "16c", 0.2059, 0.2059, 0.2059]], "relaxed_in": "r²SCAN", "starting_structure": "a measured one from the Crystallography Open Database"}, "ground_state": {"method": "r²SCAN", "program": "dft", "energy_above_hull_meV_per_atom": 2, "magnetic_order": "none"}, "notes_on_the_results": {"notes": ["By Löwdin's projections, Cu1's d orbitals hold 9.75 electrons, and dxy + dx²−y² − (dxz + dyz)/2 − dz² is +0.02, with z along the axis of Vzz; Cu2's d orbitals hold 9.76 electrons, and dxy + dx²−y² − (dxz + dyz)/2 − dz² is +0.02, with z along the axis of Vzz. These counts move charge from anions to cations, so they compare only between sites with like neighbours, and to about 0.03 electron. A positive imbalance makes Vzz more positive, but uneven p orbitals, which aren't counted, often outweigh it.", "At Si, a coarser mesh of k-points may change the gradient by up to a quarter, or by 0.04 × 10²¹ V/m² where it is small."]}, "run_times": {"this_property": ["r²SCAN single point with electric field gradients (38 atoms, 7×7×7 k-mesh): 58 s on 16 vCPUs (AMD EPYC).", "r²SCAN single point with electric field gradients (38 atoms, 5×5×5 k-mesh): 77 s on 4 vCPUs (AMD EPYC).", "r²SCAN single point (38 atoms, 6×6×6 k-mesh): 58 s on 16 vCPUs (AMD EPYC).", "Together these used 36 vCPU-minutes."]}}